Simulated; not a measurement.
{"formula": "BaCaPd2As2", "space_group": "P-3m1", "property": "optical response and colour of a metal", "method": {"name": "r²SCAN", "program": "dft", "known_error": "In our tests on 21 metals, its reflectance near 633 nm missed the measured one by 4 percentage points in the median, but by 19 to 28 in copper, TiN and AuAl₂, and in an earlier test by 38 in VN."}, "notes": ["The spectrum is that of independent particles, without local fields or spin–orbit coupling. The free electrons' damping isn't calculated, but taken as 0.1 eV. The transitions between bands are smeared by 0.1 eV, and their lifetimes, which would smooth peaks and dips, are left out.", "A reflectance is a flat surface's at normal incidence, and the colour is that of its mirror reflection in daylight. They and ε are means over polarisations. The film is free-standing and has that mean ε, and the sunlight is AM1.5G. The sphere is far smaller than the wavelength, and a value for a range is a mean over photon energy. The dip is the lowest clear local minimum from 390 to 750 nm, and its place is only rough.", "The lowest plasmon is taken as the first energy at which ε₁ rises through zero with an ε₂ under 2, or under 5 if that zero is sharp. The strongest peak of energy loss can lie far higher."], "values": {"unscreened_plasma_energy_of_free_electrons_eV": 4.6, "least_unscreened_plasma_energy_over_polarisations_eV": 1.71, "polarisation_of_plasmon_and_onset": "across c", "lowest_plasmon_eV": 3.25, "interband_onset_eV": null, "width_of_clear_window_above_plasmon_eV": 0.0, "reflectance_percent": {"450 nm": 42, "550 nm": 37, "633 nm": 41, "650 nm": 42}, "permittivity_at_633_nm": {"ε1": 2.3, "ε2": 7.0}, "dip_in_reflectance": {"wavelength_nm": 510, "reflectance_percent": 29}, "interband_ε2": {"0.5 eV": 5.7, "0.75 eV": 12, "1 eV": 20, "1.25 eV": 5.0, "1.5 eV": 5.2, "2 eV": 6.9, "3 eV": 5.4, "5 eV": 6.3}, "colour_CIELAB": {"L*": 67, "a*": 11, "b*": -3, "C*": 11}, "sunlight_absorbed_by_an_opaque_piece_percent": 50, "daylight_through_a_10_nm_film_percent": 52, "width_of_hyperbolic_range_eV": 0.72, "absorption_of_a_small_sphere_in_water_um2_per_um3": {"400 to 700 nm": 28, "700 to 1350 nm": 7.3}, "mean_interband_ε2_from_800_to_2500_nm": 10}, "structure": {"cell": {"a": 4.294, "c": 8.896}, "sites": [["Ba", "1a", 0, 0, 0], ["Ca", "1b", 0, 0, 0.5], ["Pd", "2d", "1/3", "2/3", 0.2757], ["As", "2d", "1/3", "2/3", 0.7308]], "relaxed_in": "r²SCAN", "starting_structure": "a calculated one from the Alexandria database"}, "ground_state": {"method": "r²SCAN", "program": "dft", "energy_above_hull_meV_per_atom": 7, "magnetic_order": "none"}, "notes_on_the_results": {"notes": ["The free electrons' plasma energy is 4.60 eV (5.5 across c and 1.7 along c). The plasmon is given for light polarised across c, where the crystal conducts best. That polarisation's ε₁ first rises through zero at 2.34 eV, but with an ε₂ of 4.9 that is too damped to count as a plasmon. With such a loss a zero counts only if its width is under a fifth of its energy, and this one's width is 0.60 eV. The lowest zero that is sharp, or has little loss, is the plasmon at 3.25 eV. By axis, the lowest plasmons are: 3.25 eV (a zero at 2.34 eV is too damped) across c and none under 8 eV (a zero at 0.56 eV is too damped) along c.", "Up to 8 eV, the mean ε₂ of the transitions between bands has local peaks of 23 at 0.9 eV, 9.8 at 2.7 eV, 7.2 at 4.4 eV and 5.7 at 7.5 eV. For light polarised across c, the ε₂ of the transitions between bands is already over 1 at 0.3 eV, the lowest energy that is looked at, so no onset is given. It is over 1 at the plasmon, so no clear window, in which it would stay under 1, opens there.", "At 633 nm, by axis, ε is −2.1 + 6.4i across c and 11 + 8.1i along c. Depending on the polarisation, it reflects 43% across c and 35% along c, a contrast of 8 points.", "Between 0.5 and 5 eV, a small sphere of it in water absorbs with its most prominent peak at 3.08 eV, where its cross-section for each volume is 53 μm² per μm³ and ε is −1.7 + 3.7i for the polarisation that absorbs most. The sphere's plasmon needs ε₁ near −3.5 and a small ε₂.", "From 1.00 eV to 1.72 eV the crystal is hyperbolic: ε₁ is negative for one polarisation and positive for another, and in both larger in size than ε₂. The loss matters least at 1.24 eV, where ε is −21 + 8.2i across c and 10 + 2.2i along c. Its lower end is set by the negative ε₁, and just beyond it ε is −31 + 33i across c. Its upper end is set by the negative ε₁, and just beyond it ε is −5.4 + 5.5i across c."]}, "run_times": {"this_property": ["r²SCAN single point with independent-particle optics (6 atoms, 500 k-points, 105 bands, k·p interpolation between the k-points): 61 s on 4 vCPUs (AMD EPYC)."]}}